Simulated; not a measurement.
{"formula": "Sr2Co4GaSi3", "space_group": "P4mm", "property": "optical response and colour of a metal", "method": {"name": "r²SCAN", "program": "dft", "known_error": "In our tests on 21 metals, its reflectance near 633 nm missed the measured one by 4 percentage points in the median, but by 19 to 28 in copper, TiN and AuAl₂, and in an earlier test by 38 in VN."}, "notes": ["The spectrum is that of independent particles, without local fields or spin–orbit coupling. The free electrons' damping isn't calculated, but taken as 0.1 eV. The transitions between bands are smeared by 0.1 eV, and their lifetimes, which would smooth peaks and dips, are left out.", "A reflectance is a flat surface's at normal incidence, and the colour is that of its mirror reflection in daylight. They and ε are means over polarisations. The film is free-standing and has that mean ε, and the sunlight is AM1.5G. The sphere is far smaller than the wavelength, and a value for a range is a mean over photon energy. The dip is the lowest clear local minimum from 390 to 750 nm, and its place is only rough.", "The lowest plasmon is taken as the first energy at which ε₁ rises through zero with an ε₂ under 2, or under 5 if that zero is sharp. The strongest peak of energy loss can lie far higher. Over 8 eV ε₁ often grazes zero, so the plasmon can be many eV wide, and another zero could have counted. Its energy hasn't been tested against measurement.", "The remaining notes are on the crystal's structure and ground state.", "r²SCAN puts the magnetic metals Cr, Fe and Co too low in energy beside many of their compounds, so one that has been made can seem unstable, most of all where that element is among its competing phases."], "values": {"unscreened_plasma_energy_of_free_electrons_eV": 3.2, "least_unscreened_plasma_energy_over_polarisations_eV": 3.09, "polarisation_of_plasmon_and_onset": "none, as they are those of the mean ε", "lowest_plasmon_eV": 14.67, "interband_onset_eV": null, "reflectance_percent": {"450 nm": 43, "550 nm": 40, "633 nm": 40, "650 nm": 42}, "permittivity_at_633_nm": {"ε1": 1.4, "ε2": 11}, "dip_in_reflectance": {"wavelength_nm": 600, "reflectance_percent": 39}, "interband_ε2": {"0.5 eV": 30, "0.75 eV": 25, "1 eV": 24, "1.25 eV": 23, "1.5 eV": 17, "2 eV": 11, "3 eV": 12, "5 eV": 5.7}, "colour_CIELAB": {"L*": 70, "a*": 1, "b*": -3, "C*": 3}, "sunlight_absorbed_by_an_opaque_piece_percent": 50, "daylight_through_a_10_nm_film_percent": 36, "width_of_hyperbolic_range_eV": 0.0, "absorption_of_a_small_sphere_in_water_um2_per_um3": {"400 to 700 nm": 17, "700 to 1350 nm": 8.2}, "mean_interband_ε2_from_800_to_2500_nm": 23}, "structure": {"cell": {"a": 3.949, "c": 10.806}, "sites": [["Sr", "1a", 0, 0, 0], ["Sr", "1b", 0.5, 0.5, 0.501], ["Co", "2c", 0.5, 0, 0.2433], ["Co", "2c", 0.5, 0, 0.7493], ["Ga", "1a", 0, 0, 0.3583], ["Si", "1a", 0, 0, 0.648], ["Si", "1b", 0.5, 0.5, 0.1515], ["Si", "1b", 0.5, 0.5, 0.8492]], "relaxed_in": "r²SCAN", "starting_structure": "a calculated one, made by putting other elements into a structure from the Materials Project or the Crystallography Open Database and relaxing it with the learned potential PET-OMat"}, "ground_state": {"method": "r²SCAN", "program": "dft", "energy_above_hull_meV_per_atom": 50, "magnetic_order": "none"}, "notes_on_the_results": {"notes": ["The free electrons' plasma energy is 3.20 eV (3.1 across c and 3.4 along c). The mean ε₁ first rises through zero at 0.82 eV, but with an ε₂ of 26 that is too damped to count as a plasmon. The lowest zero that is sharp, or has little loss, is the plasmon at 14.67 eV.", "The mean ε₂ of the transitions between bands is already over 1 at 0.3 eV, the lowest energy that is looked at, so no onset is given. A clear window, in which it stays under 1 just above the plasmon, is looked for only where the plasmon lies under 5 eV.", "At 633 nm, by axis, ε is 0.69 + 14i across c and 2.9 + 6.2i along c. Depending on the polarisation, it reflects 47% across c and 28% along c, a contrast of 18 points by the unrounded values.", "The absorption of a small sphere of it in water has no strong, clear peak between 0.5 and 5 eV, but rises to 71 μm² per μm³ by 5 eV. The sphere's plasmon needs ε₁ near −3.5 and a small ε₂.", "From 2.95 eV to 4.46 eV, ε₁ is negative for one polarisation and positive for another, and that is the widest of several such stretches. But to count as hyperbolic it has to be larger in size than ε₂ in both, and no such range is 0.05 eV wide. Within that stretch it comes nearest at 3.84 eV, where ε is −2.5 + 7.1i across c and 4.4 + 9.8i along c."]}, "run_times": {"this_property": ["r²SCAN single point with independent-particle optics (10 atoms, 384 k-points, 192-point k-mesh for the optics, 140 bands, k·p interpolation between the k-points): 1.9 min on 4 vCPUs (AMD EPYC)."]}}